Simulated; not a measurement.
{"formula": "Mo3Te2Se2S2", "space_group": "P3m1", "property": "surface energy and work function", "of": {"face": "(0 0 0 1)", "terminations": ["Se, with Mo at 1.65 Å, Se at 3.30 Å and S at 6.44 Å beneath it as cut", "Te, with Mo at 1.88 Å, Te at 3.76 Å and S at 7.05 Å beneath it as cut"]}, "method": {"name": "r²SCAN+rVV10 on a slab", "program": "dft", "known_error": "In our r²SCAN tests, work functions were 0.2 eV too low on average and up to 0.7 (37 faces of 16 crystals), and five elements' mean surface energies within 21% of measurement; compounds' are untested."}, "notes": ["The surface stress is rough: in our test on one face of a metal, it went from 0.8 to 1.9 N/m with the mesh and the thickness.", "Layers, chains or molecules can stay where they began, with forces under the limit, so the outer atoms' moves are unsure.", "The cut breaks no bond between nearest neighbours.", "The slab's two sides differ, so its energy and stress are their means, and any pair of numbers is in the order of the terminations.", "The slab is bare and stoichiometric. A learned potential (PET-OMat) chose its cut, and r²SCAN+rVV10 relaxed it from the crystal's own positions, with its middle held. A reconstruction may have been missed, and no other thickness was tried.", "The values leave out spin–orbit coupling."], "caution": "The crystal's structure or ground state is in some doubt; see the notes after the results.", "structure": {"cell": {"a": 3.329, "c": 20.526}, "sites": [["Mo", "1a", 0, 0, 0], ["Mo", "1a", 0, 0, 0.3675], ["Mo", "1b", "1/3", "2/3", 0.6747], ["Te", "1b", "1/3", "2/3", 0.0916], ["Te", "1b", "1/3", "2/3", 0.9083], ["Se", "1b", "1/3", "2/3", 0.2872], ["Se", "1b", "1/3", "2/3", 0.4479], ["S", "1a", 0, 0, 0.6012], ["S", "1a", 0, 0, 0.7482]], "relaxed_in": "r²SCAN+rVV10", "starting_structure": "a calculated one from the Alexandria database", "slab": {"atoms": 9, "thickness_A": 20.5, "surface_cell": {"a": 3.33, "b": 3.33, "gamma": 120.0}}}, "values": {"mean_surface_energy_J_per_m2": 0.13, "cleavage_energy_meV_per_A2": 16.8, "work_function_eV": [5.08, 4.6], "mean_tensile_surface_stress_averaged_over_directions_N_per_m": 0.0, "outer_atoms_move_out_from_slab_middle_A": [{"Se": 0.01}, {"Te": 0.01}]}, "ground_state": {"method": "r²SCAN+rVV10", "program": "dft", "energy_above_hull_meV_per_atom": 67, "magnetic_order": "none"}, "notes_on_the_results": {"notes": ["Another cut of this face gives 0.19 J/m², as the mean of its two sides.", "The remaining notes are on the crystal's structure and ground state.", "The ground state's bands, in r²SCAN+rVV10, touch or overlap only slightly, and that functional can close a real gap."]}, "run_times": {"this_property": ["The learned potential PET-OMat, first guess at the structure, which DFT may not use (9 atoms): 7 s on 4 vCPUs (AMD EPYC).", "The learned potential PET-OMat, screening and relaxations of candidate slabs (at most 112 atoms, 15 faces): 3.9 min on 16 vCPUs (Intel Xeon).", "r²SCAN+rVV10 relaxation in a fixed cell, 2 runs (9 atoms, 121 k-points, cell with vacuum): 8 s (4 steps) and 13 s (7 steps) on 16 vCPUs.", "r²SCAN+rVV10 single point, 2 runs (9 atoms, 289 k-points, cell with vacuum): 33 to 35 s each on 4 vCPUs (Intel Xeon).", "r²SCAN+rVV10 single point (9 atoms, 1,156 k-points): 17 s on 16 vCPUs (Intel Xeon).", "Together these used 78 vCPU-minutes.", "These runs were for 2 cuts of its faces together."]}}